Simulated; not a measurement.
{"formula": "SrAgGa", "space_group": "P-6m2", "property": "electric field gradients and quadrupole couplings", "method": {"name": "r²SCAN", "program": "dft", "known_error": "In our tests on 74 crystals, 83 quadrupole couplings of various elements lay typically 10% from the measured ones, and within 25% four times in five, though small ones can be far off."}, "notes": ["The gradients are for atoms at rest. Vzz is the tensor's principal value of largest size. A coupling is the size of eQVzz/h, for the isotope's tabulated quadrupole moment Q (Stone, IAEA, INDC(NDS)-0833, 2021)."], "caution": "Some of these results are doubtful; see the notes after them.", "structure": {"cell": {"a": 4.631, "c": 4.16}, "sites": [["Sr", "1a", 0, 0, 0], ["Ag", "1d", "1/3", "2/3", 0.5], ["Ga", "1f", "2/3", "1/3", 0.5]], "relaxed_in": "r²SCAN", "starting_structure": "a calculated one from the Alexandria database"}, "values": {"sites": {"Sr": {"Vzz_1e21_V_per_m2": -2.01, "asymmetry": 0.0, "isotope": "87Sr", "quadrupole_coupling_size_MHz": 14.8, "highest_NQR_line_MHz": 2.47}, "Ag": {"Vzz_1e21_V_per_m2": 14.2, "asymmetry": 0.0}, "Ga": {"Vzz_1e21_V_per_m2": 8.41, "asymmetry": 0.0, "Vzz_axis": "along c", "isotope": "69Ga", "quadrupole_coupling_size_MHz": 34.8, "highest_NQR_line_MHz": 17.4}}}, "ground_state": {"method": "r²SCAN", "program": "dft", "energy_above_hull_meV_per_atom": 59, "magnetic_order": "none"}, "notes_on_the_results": {"notes": ["By Löwdin's projections, Ga's p orbital along the axis of Vzz holds 0.71 electrons, and the two across it 0.88 each on average. These counts move charge from anions to cations, so they compare only between sites with like neighbours, and to about 0.03 electron. In our tests an imbalance of under 0.2 electron followed the gradient poorly.", "At Sr and Ag, a coarser mesh of k-points may change the gradient by up to a quarter, or by 0.04 × 10²¹ V/m² where it is small.", "The remaining notes are on the crystal's structure and ground state.", "Another structure of this formula, one from Alexandria in space group C2/m, lies 16 meV per atom below the crystal."]}, "run_times": {"this_property": ["r²SCAN single point with electric field gradients (3 atoms, 15,552 k-points): 14 s on 16 vCPUs (AMD EPYC).", "r²SCAN single point with electric field gradients (3 atoms, 6,000 k-points): 29 s on 4 vCPUs (AMD EPYC).", "r²SCAN single point (3 atoms, 3,600 k-points): 24 s on 4 vCPUs (AMD EPYC).", "Together these used 7.3 vCPU-minutes."]}}